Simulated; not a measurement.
{"formula": "Cs2NpPu2Se6", "space_group": "C2/m", "property": "band gap", "method": {"name": "HSE06, without phonons or spin–orbit coupling", "program": "dft", "known_error": "We have no test on such magnets, and in our tests on four magnetic dioxides of actinides HSE06 missed the measured gap by 0.3 eV on average."}, "notes": ["The least direct gap is taken within one spin.", "HSE06 with spin–orbit coupling isn't set up here for magnets.", "Spin–orbit coupling, which is left out, splits a partly filled f shell, and may change this gap markedly.", "Coordinates of k are in the reciprocal axes of the conventional cell.", "The remaining notes are on the crystal's structure and ground state.", "A partly filled 5f shell has several states in r²SCAN, and a calculation can end in one that is up to 0.1 eV per atom above the lowest, with another gap and another ranking of the magnetic orders.", "The ground state's moments on neptunium and plutonium are the spins alone, without the orbital moments that spin–orbit coupling brings. The real moments on neptunium and plutonium, and their order, may be quite different, or they may vanish.", "r²SCAN puts the filled 5f levels of neptunium and plutonium too high and the empty ones too low, so the real gap may be much wider than r²SCAN's.", "r²SCAN+rVV10 can choose the wrong magnetic order, or give one to a crystal that really has none."], "caution": "The crystal's structure or ground state is in some doubt; see the notes after the results.", "structure": {"cell": {"a": 7.389, "b": 12.668, "c": 8.783, "beta": 106.47}, "sites": [["Cs", "4g", 0, 0.1691, 0], ["Np", "2c", 0, 0, 0.5], ["Pu", "4h", 0, 0.3334, 0.5], ["Se", "4i", 0.262, 0, 0.3173], ["Se", "8j", 0.2253, 0.1629, 0.6838]], "relaxed_in": "r²SCAN+rVV10", "starting_structure": "a calculated one from the Alexandria database"}, "values": {"band_gap_eV": 1.76, "gap_type": "indirect", "valence_top_at": "Γ", "conduction_bottom_at": "zone-boundary point k = (0, 1, 0)", "least_direct_gap_eV": 1.88, "least_direct_gap_at": "zone-boundary point k = (0, 1, 0)", "band_gap_with_spin_orbit_eV": null}, "ground_state": {"method": "r²SCAN+rVV10", "program": "dft", "energy_above_hull_meV_per_atom": 1, "band_gap_eV": 0.59, "magnetic_order": "ferromagnetic", "kind_of_order_is_decided_in_this_method": false}, "notes_on_the_results": {"notes": ["Both edges belong to the majority spin.", "The remaining notes are on the crystal's structure and ground state.", "The magnetic order is undecided, since the states that were compared may fill their orbitals differently."]}, "run_times": {"this_property": ["HSE06 single point with band energies, with its SCF unconverged, 2 runs (11 atoms, 3×3×3 k-mesh, bands at 5 k-points, spin-polarised): 2.5 to 6.8 min each on 16 vCPUs (Intel Xeon).", "PBEsol+U single point, 2 runs (11 atoms, 8 k-points, spin-polarised): 22 s to 4.7 min each on 4 vCPUs (Intel Xeon).", "PBEsol+U search for the lowest filling of the orbitals (11 atoms, 8 k-points, spin-polarised, light settings): 6.3 min on 4 vCPUs (Intel Xeon).", "HSE06 single point with band energies (11 atoms, 3×3×3 k-mesh, bands at 5 k-points, spin-polarised): 13 min on 16 vCPUs (Intel Xeon).", "Together these used 6.7 vCPU-hours."]}}